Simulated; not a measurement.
{"series": "A molecule breaks one of a surface atom's bonds (the proton's relay: H₂O; the surface: α-quartz SiO₂(0001) with 9.7 geminal silanols per nm²; the site: 1; the bond: to *O (a back bond); the atom's end groups: F₃; the atom's bonds to the solid: 1; the earlier steps: 1 × HF)", "what_changes": "the etchant", "about": "These values are gathered from the members' own records, and the series may have further members that aren't given here. A pair of members is compared in the methods that have both. The methods disagree on it if two put it in opposite orders, each by more than any stated margin, and it's otherwise too close to tell if one is within that margin. Signs are counted likewise. A percentage is null where the mean size is within the margin. Agreement between methods doesn't show that they're right.", "quantities": [{"quantity": "the barrier from the lowest earlier minimum on the surface to the saddle, in eV", "methods_and_checks": ["Plane-wave PAW DFT on slabs in VASP 6.6.1, with no zero-point terms. A learned potential proposed the structures, r²SCAN+rVV10 converged them, and any other method is a single point on those. Where 17 saddles from the same search were set against experiments, mostly for small molecules on silicon and metals, r²SCAN+rVV10's energy from the gas was off by 0.38 eV on average (70% of their mean size), and too low in 16. Against seven measured activation energies of eliminations from silanes, halodisilanes and germanes in the gas, r²SCAN+rVV10 with zero-point terms was off by 0.18 eV on average (8%), and missed our mark on the changes between like reactions (0.28 eV off, or about 100% of their mean size). On those molecules ωB97M-V (7%) and CCSD(T) (5%) met our marks. The highest step of one atom's removal didn't predict the measured activation energies of eight whole etches of Si and SiO₂, and missed our mark. Three of those, all by halogens or their atoms, had a stage for which no path to a stable product was found, and the other five were off by 0.8 eV on average (about 80%). These checks, and any counts of repeated searches, are from calculations in our DFT code, another code. The quickest 26 of 28 steps that were searched afresh in both codes had the same sort of outcome, though in one a search found only a part of the path. Their r²SCAN+rVV10 barriers and other energies differed by a mean 0.018 eV (under 2%), and by at most 0.05 eV but for two reaction energies (0.13 and 0.28 eV), whose searches probably found different products. The other 2 weren't compared. RPBE has no dispersion term, so can put a state that dispersion binds, as it does a large adsorbed molecule, far too high. The methods' agreement is therefore also counted without it. A value “on a cluster” is a hybrid's on the slab, corrected to the named method on a cluster that is cut from it, and so isn't independent of that hybrid's."], "members": [{"member": "HCl", "note": "In its adsorbed complex a proton is shared or has passed to a base.", "r²SCAN+rVV10": 1.38, "CCSD(T) on a cluster": 1.46, "HSE06-D3(BJ)": 1.47, "rev-vdW-DF2": 1.34, "RPBE": 1.97, "ωB97M-V on a cluster": 1.39}, {"member": "H₂O", "r²SCAN+rVV10": 0.8, "CCSD(T) on a cluster": 0.99, "HSE06-D3(BJ)": 0.92, "rev-vdW-DF2": 0.82, "RPBE": 1.3, "ωB97M-V on a cluster": 0.88}], "agreement": {"margin": 0.03, "all methods but CCSD(T) on a cluster and RPBE and ωB97M-V on a cluster": {"on_each_member's_sign": {"agree": 2, "disagree": 0}, "on_each_pair's_order": {"agree": 1, "disagree": 0}}, "all methods": {"on_each_member's_sign": {"agree": 2, "disagree": 0}, "on_each_pair's_order": {"agree": 1, "disagree": 0}}, "HSE06-D3(BJ) against r²SCAN+rVV10": {"on_each_member's_sign": {"agree": 2, "disagree": 0}, "on_each_pair's_order": {"agree": 1, "disagree": 0}, "mean_difference": 0.105, "mean_absolute_difference_as_percent_of_the_mean_size": 9.6, "mean_absolute_difference_in_changes_between_members_as_percent_of_their_mean_size": 5.2}, "rev-vdW-DF2 against r²SCAN+rVV10": {"on_each_member's_sign": {"agree": 2, "disagree": 0}, "on_each_pair's_order": {"agree": 1, "disagree": 0}, "mean_difference": -0.01, "mean_absolute_difference_as_percent_of_the_mean_size": 2.8, "mean_absolute_difference_in_changes_between_members_as_percent_of_their_mean_size": 10.3}, "CCSD(T) on a cluster against r²SCAN+rVV10": {"on_each_member's_sign": {"agree": 2, "disagree": 0}, "on_each_pair's_order": {"agree": 1, "disagree": 0}, "mean_difference": 0.135, "mean_absolute_difference_as_percent_of_the_mean_size": 12.4, "mean_absolute_difference_in_changes_between_members_as_percent_of_their_mean_size": 19.0}, "RPBE against r²SCAN+rVV10": {"on_each_member's_sign": {"agree": 2, "disagree": 0}, "on_each_pair's_order": {"agree": 1, "disagree": 0}, "mean_difference": 0.545, "mean_absolute_difference_as_percent_of_the_mean_size": 50.0, "mean_absolute_difference_in_changes_between_members_as_percent_of_their_mean_size": 15.5}, "ωB97M-V on a cluster against r²SCAN+rVV10": {"on_each_member's_sign": {"agree": 2, "disagree": 0}, "on_each_pair's_order": {"agree": 1, "disagree": 0}, "mean_difference": 0.045, "mean_absolute_difference_as_percent_of_the_mean_size": 4.1, "mean_absolute_difference_in_changes_between_members_as_percent_of_their_mean_size": 12.1}}}, {"quantity": "the largest rise on the whole way from the reactants to the products, any desorption included, in eV", "methods_and_checks": ["Plane-wave PAW DFT on slabs in VASP 6.6.1, with no zero-point terms. A learned potential proposed the structures, r²SCAN+rVV10 converged them, and any other method is a single point on those. Where 17 saddles from the same search were set against experiments, mostly for small molecules on silicon and metals, r²SCAN+rVV10's energy from the gas was off by 0.38 eV on average (70% of their mean size), and too low in 16. Against seven measured activation energies of eliminations from silanes, halodisilanes and germanes in the gas, r²SCAN+rVV10 with zero-point terms was off by 0.18 eV on average (8%), and missed our mark on the changes between like reactions (0.28 eV off, or about 100% of their mean size). On those molecules ωB97M-V (7%) and CCSD(T) (5%) met our marks. The highest step of one atom's removal didn't predict the measured activation energies of eight whole etches of Si and SiO₂, and missed our mark. Three of those, all by halogens or their atoms, had a stage for which no path to a stable product was found, and the other five were off by 0.8 eV on average (about 80%). These checks, and any counts of repeated searches, are from calculations in our DFT code, another code. The quickest 26 of 28 steps that were searched afresh in both codes had the same sort of outcome, though in one a search found only a part of the path. Their r²SCAN+rVV10 barriers and other energies differed by a mean 0.018 eV (under 2%), and by at most 0.05 eV but for two reaction energies (0.13 and 0.28 eV), whose searches probably found different products. The other 2 weren't compared. RPBE has no dispersion term, so can put a state that dispersion binds, as it does a large adsorbed molecule, far too high. The methods' agreement is therefore also counted without it. A value “on a cluster” is a hybrid's on the slab, corrected to the named method on a cluster that is cut from it, and so isn't independent of that hybrid's."], "members": [{"member": "HCl", "note": "In its adsorbed complex a proton is shared or has passed to a base. It includes the relay's own desorption. In r²SCAN+rVV10 its surface after the step lies 0.41 eV above the lowest product found, so a better way to the gas may need up to that much less.", "r²SCAN+rVV10": 1.94, "CCSD(T) on a cluster": 1.66, "HSE06-D3(BJ)": 1.77, "rev-vdW-DF2": 1.61, "RPBE": 1.97, "ωB97M-V on a cluster": 1.73}, {"member": "H₂O", "note": "It includes the relay's own desorption. In r²SCAN+rVV10 its surface after the step lies 0.41 eV above the lowest product found, so a better way to the gas may need up to that much less.", "r²SCAN+rVV10": 1.87, "CCSD(T) on a cluster": 1.69, "HSE06-D3(BJ)": 1.71, "rev-vdW-DF2": 1.67, "RPBE": 1.3, "ωB97M-V on a cluster": 1.71}], "agreement": {"margin": 0.03, "all methods but CCSD(T) on a cluster and RPBE and ωB97M-V on a cluster": {"on_each_member's_sign": {"agree": 2, "disagree": 0}, "on_each_pair's_order": {"agree": 0, "disagree": 1}}, "all methods": {"on_each_member's_sign": {"agree": 2, "disagree": 0}, "on_each_pair's_order": {"agree": 0, "disagree": 1}}, "HSE06-D3(BJ) against r²SCAN+rVV10": {"on_each_member's_sign": {"agree": 2, "disagree": 0}, "on_each_pair's_order": {"agree": 1, "disagree": 0}, "mean_difference": -0.165, "mean_absolute_difference_as_percent_of_the_mean_size": 8.7, "mean_absolute_difference_in_changes_between_members_as_percent_of_their_mean_size": 14.3}, "rev-vdW-DF2 against r²SCAN+rVV10": {"on_each_member's_sign": {"agree": 2, "disagree": 0}, "on_each_pair's_order": {"agree": 0, "disagree": 1}, "mean_difference": -0.265, "mean_absolute_difference_as_percent_of_the_mean_size": 13.9, "mean_absolute_difference_in_changes_between_members_as_percent_of_their_mean_size": 185.7}, "CCSD(T) on a cluster against r²SCAN+rVV10": {"on_each_member's_sign": {"agree": 2, "disagree": 0}, "on_each_pair's_order": {"agree": 0, "disagree": 0, "too_close_to_tell": 1}, "mean_difference": -0.23, "mean_absolute_difference_as_percent_of_the_mean_size": 12.1, "mean_absolute_difference_in_changes_between_members_as_percent_of_their_mean_size": 142.9}, "RPBE against r²SCAN+rVV10": {"on_each_member's_sign": {"agree": 2, "disagree": 0}, "on_each_pair's_order": {"agree": 1, "disagree": 0}, "mean_difference": -0.27, "mean_absolute_difference_as_percent_of_the_mean_size": 15.7, "mean_absolute_difference_in_changes_between_members_as_percent_of_their_mean_size": 857.1}, "ωB97M-V on a cluster against r²SCAN+rVV10": {"on_each_member's_sign": {"agree": 2, "disagree": 0}, "on_each_pair's_order": {"agree": 0, "disagree": 0, "too_close_to_tell": 1}, "mean_difference": -0.185, "mean_absolute_difference_as_percent_of_the_mean_size": 9.7, "mean_absolute_difference_in_changes_between_members_as_percent_of_their_mean_size": 71.4}}}, {"quantity": "the saddle's energy from the gas, in eV", "methods_and_checks": ["Plane-wave PAW DFT on slabs in VASP 6.6.1, with no zero-point terms. A learned potential proposed the structures, r²SCAN+rVV10 converged them, and any other method is a single point on those. Where 17 saddles from the same search were set against experiments, mostly for small molecules on silicon and metals, r²SCAN+rVV10's energy from the gas was off by 0.38 eV on average (70% of their mean size), and too low in 16. Against seven measured activation energies of eliminations from silanes, halodisilanes and germanes in the gas, r²SCAN+rVV10 with zero-point terms was off by 0.18 eV on average (8%), and missed our mark on the changes between like reactions (0.28 eV off, or about 100% of their mean size). On those molecules ωB97M-V (7%) and CCSD(T) (5%) met our marks. The highest step of one atom's removal didn't predict the measured activation energies of eight whole etches of Si and SiO₂, and missed our mark. Three of those, all by halogens or their atoms, had a stage for which no path to a stable product was found, and the other five were off by 0.8 eV on average (about 80%). These checks, and any counts of repeated searches, are from calculations in our DFT code, another code. The quickest 26 of 28 steps that were searched afresh in both codes had the same sort of outcome, though in one a search found only a part of the path. Their r²SCAN+rVV10 barriers and other energies differed by a mean 0.018 eV (under 2%), and by at most 0.05 eV but for two reaction energies (0.13 and 0.28 eV), whose searches probably found different products. The other 2 weren't compared. RPBE has no dispersion term, so can put a state that dispersion binds, as it does a large adsorbed molecule, far too high. The methods' agreement is therefore also counted without it. A value “on a cluster” is a hybrid's on the slab, corrected to the named method on a cluster that is cut from it, and so isn't independent of that hybrid's."], "members": [{"member": "HCl", "note": "In its adsorbed complex a proton is shared or has passed to a base.", "r²SCAN+rVV10": 0.21, "CCSD(T) on a cluster": 0.58, "HSE06-D3(BJ)": 0.38, "rev-vdW-DF2": 0.3, "RPBE": 1.52, "ωB97M-V on a cluster": 0.43}, {"member": "H₂O", "r²SCAN+rVV10": -0.5, "CCSD(T) on a cluster": -0.15, "HSE06-D3(BJ)": -0.24, "rev-vdW-DF2": -0.36, "RPBE": 0.76, "ωB97M-V on a cluster": -0.26}], "agreement": {"margin": 0.03, "all methods but CCSD(T) on a cluster and RPBE and ωB97M-V on a cluster": {"on_each_member's_sign": {"agree": 2, "disagree": 0}, "on_each_pair's_order": {"agree": 1, "disagree": 0}}, "all methods": {"on_each_member's_sign": {"agree": 1, "disagree": 1}, "on_each_pair's_order": {"agree": 1, "disagree": 0}}, "HSE06-D3(BJ) against r²SCAN+rVV10": {"on_each_member's_sign": {"agree": 2, "disagree": 0}, "on_each_pair's_order": {"agree": 1, "disagree": 0}, "mean_difference": 0.215, "mean_absolute_difference_as_percent_of_the_mean_size": 60.6, "mean_absolute_difference_in_changes_between_members_as_percent_of_their_mean_size": 12.7}, "rev-vdW-DF2 against r²SCAN+rVV10": {"on_each_member's_sign": {"agree": 2, "disagree": 0}, "on_each_pair's_order": {"agree": 1, "disagree": 0}, "mean_difference": 0.115, "mean_absolute_difference_as_percent_of_the_mean_size": 32.4, "mean_absolute_difference_in_changes_between_members_as_percent_of_their_mean_size": 7.0}, "CCSD(T) on a cluster against r²SCAN+rVV10": {"on_each_member's_sign": {"agree": 2, "disagree": 0}, "on_each_pair's_order": {"agree": 1, "disagree": 0}, "mean_difference": 0.36, "mean_absolute_difference_as_percent_of_the_mean_size": 101.4, "mean_absolute_difference_in_changes_between_members_as_percent_of_their_mean_size": 2.8}, "RPBE against r²SCAN+rVV10": {"on_each_member's_sign": {"agree": 1, "disagree": 1}, "on_each_pair's_order": {"agree": 1, "disagree": 0}, "mean_difference": 1.29, "mean_absolute_difference_as_percent_of_the_mean_size": 362.0, "mean_absolute_difference_in_changes_between_members_as_percent_of_their_mean_size": 7.0}, "ωB97M-V on a cluster against r²SCAN+rVV10": {"on_each_member's_sign": {"agree": 2, "disagree": 0}, "on_each_pair's_order": {"agree": 1, "disagree": 0}, "mean_difference": 0.23, "mean_absolute_difference_as_percent_of_the_mean_size": 64.8, "mean_absolute_difference_in_changes_between_members_as_percent_of_their_mean_size": 2.8}}}, {"quantity": "the adsorption energy, in eV", "methods_and_checks": ["Plane-wave PAW DFT on slabs in VASP 6.6.1, with no zero-point terms. A learned potential proposed the structures, r²SCAN+rVV10 converged them, and any other method is a single point on those. Where 17 saddles from the same search were set against experiments, mostly for small molecules on silicon and metals, r²SCAN+rVV10's energy from the gas was off by 0.38 eV on average (70% of their mean size), and too low in 16. Against seven measured activation energies of eliminations from silanes, halodisilanes and germanes in the gas, r²SCAN+rVV10 with zero-point terms was off by 0.18 eV on average (8%), and missed our mark on the changes between like reactions (0.28 eV off, or about 100% of their mean size). On those molecules ωB97M-V (7%) and CCSD(T) (5%) met our marks. The highest step of one atom's removal didn't predict the measured activation energies of eight whole etches of Si and SiO₂, and missed our mark. Three of those, all by halogens or their atoms, had a stage for which no path to a stable product was found, and the other five were off by 0.8 eV on average (about 80%). These checks, and any counts of repeated searches, are from calculations in our DFT code, another code. The quickest 26 of 28 steps that were searched afresh in both codes had the same sort of outcome, though in one a search found only a part of the path. Their r²SCAN+rVV10 barriers and other energies differed by a mean 0.018 eV (under 2%), and by at most 0.05 eV but for two reaction energies (0.13 and 0.28 eV), whose searches probably found different products. The other 2 weren't compared. RPBE has no dispersion term, so can put a state that dispersion binds, as it does a large adsorbed molecule, far too high. The methods' agreement is therefore also counted without it. A value “on a cluster” is a hybrid's on the slab, corrected to the named method on a cluster that is cut from it, and so isn't independent of that hybrid's."], "members": [{"member": "HCl", "note": "In its adsorbed complex a proton is shared or has passed to a base.", "r²SCAN+rVV10": -1.17, "CCSD(T) on a cluster": -0.88, "HSE06-D3(BJ)": -1.09, "rev-vdW-DF2": -1.04, "RPBE": -0.44, "ωB97M-V on a cluster": -0.96}, {"member": "H₂O", "r²SCAN+rVV10": -1.29, "CCSD(T) on a cluster": -1.14, "HSE06-D3(BJ)": -1.16, "rev-vdW-DF2": -1.16, "RPBE": -0.54, "ωB97M-V on a cluster": -1.15}], "agreement": {"margin": 0.03, "all methods but CCSD(T) on a cluster and RPBE and ωB97M-V on a cluster": {"on_each_member's_sign": {"agree": 2, "disagree": 0}, "on_each_pair's_order": {"agree": 1, "disagree": 0}}, "all methods": {"on_each_member's_sign": {"agree": 2, "disagree": 0}, "on_each_pair's_order": {"agree": 1, "disagree": 0}}, "HSE06-D3(BJ) against r²SCAN+rVV10": {"on_each_member's_sign": {"agree": 2, "disagree": 0}, "on_each_pair's_order": {"agree": 1, "disagree": 0}, "mean_difference": 0.105, "mean_absolute_difference_as_percent_of_the_mean_size": 8.5, "mean_absolute_difference_in_changes_between_members_as_percent_of_their_mean_size": 41.7}, "rev-vdW-DF2 against r²SCAN+rVV10": {"on_each_member's_sign": {"agree": 2, "disagree": 0}, "on_each_pair's_order": {"agree": 1, "disagree": 0}, "mean_difference": 0.13, "mean_absolute_difference_as_percent_of_the_mean_size": 10.6, "mean_absolute_difference_in_changes_between_members_as_percent_of_their_mean_size": 0.0}, "CCSD(T) on a cluster against r²SCAN+rVV10": {"on_each_member's_sign": {"agree": 2, "disagree": 0}, "on_each_pair's_order": {"agree": 1, "disagree": 0}, "mean_difference": 0.22, "mean_absolute_difference_as_percent_of_the_mean_size": 17.9, "mean_absolute_difference_in_changes_between_members_as_percent_of_their_mean_size": 116.7}, "RPBE against r²SCAN+rVV10": {"on_each_member's_sign": {"agree": 2, "disagree": 0}, "on_each_pair's_order": {"agree": 1, "disagree": 0}, "mean_difference": 0.74, "mean_absolute_difference_as_percent_of_the_mean_size": 60.2, "mean_absolute_difference_in_changes_between_members_as_percent_of_their_mean_size": 16.7}, "ωB97M-V on a cluster against r²SCAN+rVV10": {"on_each_member's_sign": {"agree": 2, "disagree": 0}, "on_each_pair's_order": {"agree": 1, "disagree": 0}, "mean_difference": 0.175, "mean_absolute_difference_as_percent_of_the_mean_size": 14.2, "mean_absolute_difference_in_changes_between_members_as_percent_of_their_mean_size": 58.3}}}, {"quantity": "the reaction energy, in eV", "methods_and_checks": ["Plane-wave PAW DFT on slabs in VASP 6.6.1, with no zero-point terms. A learned potential proposed the structures, r²SCAN+rVV10 converged them, and any other method is a single point on those. Where 17 saddles from the same search were set against experiments, mostly for small molecules on silicon and metals, r²SCAN+rVV10's energy from the gas was off by 0.38 eV on average (70% of their mean size), and too low in 16. Against seven measured activation energies of eliminations from silanes, halodisilanes and germanes in the gas, r²SCAN+rVV10 with zero-point terms was off by 0.18 eV on average (8%), and missed our mark on the changes between like reactions (0.28 eV off, or about 100% of their mean size). On those molecules ωB97M-V (7%) and CCSD(T) (5%) met our marks. The highest step of one atom's removal didn't predict the measured activation energies of eight whole etches of Si and SiO₂, and missed our mark. Three of those, all by halogens or their atoms, had a stage for which no path to a stable product was found, and the other five were off by 0.8 eV on average (about 80%). These checks, and any counts of repeated searches, are from calculations in our DFT code, another code. The quickest 26 of 28 steps that were searched afresh in both codes had the same sort of outcome, though in one a search found only a part of the path. Their r²SCAN+rVV10 barriers and other energies differed by a mean 0.018 eV (under 2%), and by at most 0.05 eV but for two reaction energies (0.13 and 0.28 eV), whose searches probably found different products. The other 2 weren't compared. RPBE has no dispersion term, so can put a state that dispersion binds, as it does a large adsorbed molecule, far too high. The methods' agreement is therefore also counted without it. A value “on a cluster” is a hybrid's on the slab, corrected to the named method on a cluster that is cut from it, and so isn't independent of that hybrid's."], "members": [{"member": "HCl", "note": "In its adsorbed complex a proton is shared or has passed to a base. It's to the lowest product found. The path's own is +0.76 eV in r²SCAN+rVV10.", "r²SCAN+rVV10": 0.35, "HSE06-D3(BJ)": 0.24, "rev-vdW-DF2": 0.16, "RPBE": -0.6}, {"member": "H₂O", "note": "It's to the lowest product found. The path's own is +0.56 eV in r²SCAN+rVV10.", "r²SCAN+rVV10": 0.14, "HSE06-D3(BJ)": 0.07, "rev-vdW-DF2": -0.01, "RPBE": -0.72}], "agreement": {"margin": 0.03, "all methods but RPBE": {"on_each_member's_sign": {"agree": 1, "disagree": 0, "too_close_to_tell": 1}, "on_each_pair's_order": {"agree": 1, "disagree": 0}}, "all methods": {"on_each_member's_sign": {"agree": 0, "disagree": 2}, "on_each_pair's_order": {"agree": 1, "disagree": 0}}, "HSE06-D3(BJ) against r²SCAN+rVV10": {"on_each_member's_sign": {"agree": 2, "disagree": 0}, "on_each_pair's_order": {"agree": 1, "disagree": 0}, "mean_difference": -0.09, "mean_absolute_difference_as_percent_of_the_mean_size": 36.7, "mean_absolute_difference_in_changes_between_members_as_percent_of_their_mean_size": 19.0}, "rev-vdW-DF2 against r²SCAN+rVV10": {"on_each_member's_sign": {"agree": 1, "disagree": 0, "too_close_to_tell": 1}, "on_each_pair's_order": {"agree": 1, "disagree": 0}, "mean_difference": -0.17, "mean_absolute_difference_as_percent_of_the_mean_size": 69.4, "mean_absolute_difference_in_changes_between_members_as_percent_of_their_mean_size": 19.0}, "RPBE against r²SCAN+rVV10": {"on_each_member's_sign": {"agree": 0, "disagree": 2}, "on_each_pair's_order": {"agree": 1, "disagree": 0}, "mean_difference": -0.905, "mean_absolute_difference_as_percent_of_the_mean_size": 369.4, "mean_absolute_difference_in_changes_between_members_as_percent_of_their_mean_size": 42.9}}}]}